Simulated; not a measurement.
{"formula": "YCuZnP2", "space_group": "P3m1", "property": "piezoelectric response", "method": {"name": "r²SCAN, from the Berry phases and stresses of strained cells, the Born charges and the vibrations at Γ, at 0 K", "program": "dft", "known_error": "In our tests of r²SCAN on three crystals like wurtzite, d₃₃ was 2 to 20% from the measured one, and a soft crystal's coefficients, or those whose electrons' and atoms' parts largely cancel, can be much further off."}, "notes": ["The coefficients are the independent ones of one domain, in Voigt's notation, with x along a and y in the plane of a and b. e is for a held strain, and d for a free crystal. Both change sign in the inverted crystal."], "caution": "The crystal's structure or ground state is in some doubt; see the notes after the results.", "values": {"largest_longitudinal_e_C_per_m2": 0.41, "largest_longitudinal_d_pC_per_N": 4.7, "largest_shear_d_pC_per_N": 11.9, "size_of_hydrostatic_d_pC_per_N": 0.2, "largest_longitudinal_g_mV_m_per_N": 21.2, "largest_thickness_coupling_k2_percent": 0.4, "largest_shear_thickness_coupling_k2_percent": 2.3, "largest_clamped_film_e31f_C_per_m2": 0.55, "largest_harvesting_figure_GPa": 1.4, "e_C_per_m2": {"e15": 0.42, "e22": -0.15, "e31": 0.0, "e33": -0.05}, "d_pC_per_N": {"d15": 11.8, "d22": -0.4, "d31": 0.1, "d33": -0.3}, "elastic_constants_GPa": {"C11": 199, "C12": 51.0, "C13": 51.3, "C33": 187, "C44": 35.0, "C14": 7.8}}, "structure": {"cell": {"a": 3.954, "c": 6.54}, "sites": [["Y", "1a", 0, 0, 0], ["Cu", "1b", "1/3", "2/3", 0.3443], ["Zn", "1c", "2/3", "1/3", 0.6078], ["P", "1b", "1/3", "2/3", 0.7277], ["P", "1c", "2/3", "1/3", 0.2415]], "relaxed_in": "r²SCAN", "starting_structure": "a calculated one from the Materials Project"}, "ground_state": {"method": "r²SCAN", "program": "dft", "energy_above_hull_meV_per_atom": 0, "magnetic_order": "none"}, "notes_on_the_results": {"notes": ["The longitudinal e is largest in size along (x, y, z) = (0.00, −0.87, 0.49), at +0.41 C/m². Of that, −0.31 comes from the electrons with the atoms held, and +0.72 from the atoms' shifts, to which the vibration at 264 cm⁻¹ (77% P and 11% Zn, by kinetic energy) gives +0.41.", "A plate's most nearly longitudinal thickness vibration has a coupling k² of up to 0.4%, with the plate's normal along (x, y, z) = (0.00, −0.83, 0.56). Along it, the static permittivity with the cell held is 24.9, and the stiffness against stretching is 174 GPa. A shear thickness vibration's k² is up to 2.3%, with the normal along (x, y, z) = (0.00, 1.00, 0.02). Its motion is along (x, y, z) = (0.00, 0.04, 1.00), with an e of 0.41 C/m² in size and a stiffness at zero field of 34.8 GPa. The static permittivity along that normal is 23.9.", "In a film that its substrate holds in the plane, the transverse coefficient e₃₁,f, which is the charge on its faces for a stretch in the plane, is up to 0.55 C/m² in size, with the film's normal along (x, y, z) = (0.00, 0.86, 0.51). With that normal, e₃₁,f is −0.55 C/m² for a stretch along (x, y, z) = (0.00, −0.51, 0.86), against +0.01 for one across that. Of the −0.55, +0.22 comes from the electrons with the atoms held, and −0.77 from the atoms' shifts, to which the vibration at 264 cm⁻¹ (77% P and 11% Zn, by kinetic energy) gives −0.44. The harvesting figure e₃₁,f²/ε is up to 1.4 GPa, with the normal along (x, y, z) = (0.00, 0.87, 0.50), where the film's relative permittivity is 24.8.", "In size, the largest longitudinal d is 4.7 pC/N, along (x, y, z) = (0.00, −0.83, 0.56). The largest voltage coefficient g of a plate with electrodes on its faces, which is d over the free crystal's permittivity, both along its normal, is 21.2 mV m/N, along (x, y, z) = (0.00, −0.84, 0.54). The largest shear coefficient of any cut is 11.9 pC/N in size, with the field along any direction normal to c, and the shear in a plane that contains the field. The hydrostatic coefficient, which is the polarisation that an equal pressure on all sides gives, is 0.2 pC/N in size. For a field along the polar axis, in whichever sense gives the larger result, the least of the three principal strain coefficients is −0.1 pC/N. That is no further from zero than its error of 0.8 pC/N, so its sign isn't settled.", "The remaining notes are on the crystal's structure and ground state.", "In r²SCAN, a gap as narrow as this crystal's is often half the real one, or less."]}, "run_times": {"this_property": ["r²SCAN DFPT Γ-point phonons, permittivity and Born charges with their ground state (5 atoms, 288 k-points, 1,944-point k-mesh for the density and further k-points of its own for the field's response): 45 s on 16 vCPUs (AMD EPYC).", "r²SCAN single point with Berry-phase polarisation, 5 runs (5 atoms, 1,008 k-points): 17 to 43 s each on 4 vCPUs (AMD EPYC), summing to 2.9 min.", "Together these used 23 vCPU-minutes."]}}